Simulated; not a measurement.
{"formula": "SrB4O6F2", "space_group": "P-1", "property": "orbital make-up of the electronic states", "method": {"name": "r²SCAN, with Löwdin's projections of the states", "program": "our DFT code", "known_error": "In our tests on 61 crystals, our DFT code and VASP agreed within 0.05 eV on a centre and 1 point on a share nine times in ten, but another choice of orbitals often changes a share by 10 to 60% of itself, and typically moves a centre by 0.1 eV, or by 0.3 for an early metal's d and 0.7 for a metal's p."}, "notes": ["Our DFT code projects the states on free atoms' orbitals, made orthogonal by Löwdin's method, and our own script averages over energy, so counts and shares are approximate.", "A shell's centre is the mean energy of the middle 80% of its filled states, over all its element's atoms, and its marks are the means around their 10% and 90% points. Its count includes its share of the bonds, so a formally empty shell has one too.", "What a shell has below the lowest energy that is counted, as in the 2s bands of N, O and F, is left out, so its count can be short.", "Energies are from the valence-band top, and states are counted down to −12 eV. A shell may have gaps between its marks, so its centre is a mean and needn't be a level. Weight in a distant band can pull a mark far out, and the centre too.", "The shares of the highest filled and the lowest empty state are means over any states that are degenerate with them. Those within 0.3 eV can differ, since a flatter band nearby can outweigh that state.", "The empty d shell of Sr is projected on for the shares, and not for the counts.", "The d shell of Sr is wide enough to take in part of the neighbours' states, so its weight in the filled states can be too high.", "The remaining notes are on the crystal's structure and ground state.", "The gap in r²SCAN is typically 20 to 30% too narrow, by our tests."], "caution": "Some of these results are doubtful; see the notes after them.", "values": {"filled_shells": {"B 2p": {"electrons_per_atom": 1.0, "centre_eV": -4.96, "lower_mark_eV": -7.4, "upper_mark_eV": -2.1}, "O 2p": {"electrons_per_atom": 4.9, "centre_eV": -2.81, "lower_mark_eV": -7.2, "upper_mark_eV": -0.4}, "F 2p": {"electrons_per_atom": 5.6, "centre_eV": -3.39, "lower_mark_eV": -6.0, "upper_mark_eV": -1.4}}, "shares_within_0.3_eV_of_the_valence_band_top_percent": {"O 2p": 87, "F 2p": 9, "B 2p": 1, "Sr 4d": 1, "the rest": 2}, "shares_within_0.3_eV_of_the_conduction_band_bottom_percent": {"Sr 4d": 4, "B 2p": 2, "O 2p": 1, "the rest": 92}, "shares_of_the_highest_filled_state_percent": {"O 2p": 88, "F 2p": 9, "B 2p": 1, "Sr 4d": 1, "the rest": 2}, "shares_of_the_lowest_empty_state_percent": {"Sr 4d": 3, "B 2p": 1, "the rest": 96}}, "structure": {"cell": {"a": 6.485, "b": 6.56, "c": 9.236, "alpha": 68.4, "beta": 77.26, "gamma": 60.6}, "sites": [["Sr", "2i", 0.2064, 0.1218, 0.2667], ["B", "2i", 0.1245, 0.2281, 0.7298], ["B", "2i", 0.3178, 0.5959, 0.2801], ["B", "2i", 0.2897, 0.4318, 0.8282], ["B", "2i", 0.3492, 0.8073, 0.6997], ["O", "2i", 0.0837, 0.762, 0.2966], ["O", "2i", 0.1142, 0.4238, 0.7556], ["O", "2i", 0.2243, 0.6831, 0.8093], ["O", "2i", 0.3286, 0.0196, 0.7294], ["O", "2i", 0.3937, 0.3515, 0.3146], ["O", "2i", 0.4688, 0.6987, 0.2307], ["F", "2i", 0.2545, 0.892, 0.5452], ["F", "2i", 0.279, 0.3021, -0.008]], "relaxed_in": "r²SCAN", "starting_structure": "a calculated one from the Open Quantum Materials Database"}, "ground_state": {"method": "r²SCAN", "program": "our DFT code", "energy_above_hull_meV_per_atom": 4, "magnetic_order": "none"}, "notes_on_the_results": {"notes": ["The rest of the states lies in shells that aren't named, such as most elements' outer s, or in no orbital, as between the atoms. At the conduction-band bottom it is so large that the named shells are a poor description. Most metals' empty p shells aren't projected on, so their neighbours' counts and shares take in part of that weight."]}, "run_times": {"this_property": ["Our DFT code, r²SCAN single point with density of states, 2 runs (26 atoms, 75 k-points, 700-point k-mesh for the density of states): 58 to 65 s each on 16 vCPUs (AMD EPYC).", "Of these, the runs added for the analysis of the shells (methods run: r²SCAN) used 17 vCPU-minutes.", "Of these, the runs added for the analysis of the band edges (methods run: r²SCAN) used 15 vCPU-minutes.", "A calculation may also rest on runs that weren't added for it."]}}